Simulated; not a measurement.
{"formula": "RbPbZnBr5", "space_group": "C2/c", "property": "orbital make-up of the electronic states", "method": {"name": "r²SCAN+rVV10, with Löwdin's projections of the states", "program": "our DFT code", "known_error": "In our tests on 61 crystals, our DFT code and VASP agreed within 0.05 eV on a centre and 1 point on a share nine times in ten, but another choice of orbitals often changes a share by 10 to 60% of itself, and typically moves a centre by 0.1 eV, or by 0.3 for an early metal's d and 0.7 for a metal's p."}, "notes": ["Our DFT code projects the states on free atoms' orbitals, made orthogonal by Löwdin's method, and our own script averages over energy, so counts and shares are approximate.", "A shell's centre is the mean energy of the middle 80% of its filled states, over all its element's atoms, and its marks are the means around their 10% and 90% points. Its count includes its share of the bonds, so a formally empty shell has one too.", "In our tests against measurement (in arXiv:1505.05245 and arXiv:2007.11150), r²SCAN put the d states of Zn and Cd 1.6 to 3.2 eV too high.", "Energies are from the valence-band top, and states are counted down to −17 eV. A shell may have gaps between its marks, so its centre is a mean and needn't be a level. Weight in a distant band can pull a mark far out, and the centre too.", "The shares of the highest filled and the lowest empty state are means over any states that are degenerate with them. Those within 0.3 eV can differ, since a flatter band nearby can outweigh that state.", "The rest of the states lies in shells that aren't named, such as most elements' outer s, or in no orbital, as between the atoms. Most metals' empty p shells aren't projected on, so their neighbours' counts and shares take in part of that weight.", "These states are calculated without spin–orbit coupling, which would split Br 4p, Pb 6p and Rb 4p.", "The remaining notes are on the crystal's structure and ground state.", "Without spin–orbit coupling, the gap in r²SCAN+rVV10 of a halide of Tl or Pb is typically about 10% too narrow.", "With spin–orbit coupling a gap in r²SCAN+rVV10 is usually too narrow, so it needn't be nearer the real one than the gap without."], "structure": {"cell": {"a": 9.516, "b": 12.851, "c": 10.247, "beta": 114.15}, "sites": [["Rb", "4e", 0, 0.3613, 0.25], ["Pb", "4a", 0, 0, 0], ["Zn", "4e", 0, 0.6864, 0.25], ["Br", "4e", 0, 0.1052, 0.25], ["Br", "8f", 0.127, 0.2122, 0.633], ["Br", "8f", 0.1734, 0.422, 0.9443]], "relaxed_in": "r²SCAN+rVV10", "starting_structure": "a calculated one from the Alexandria database"}, "values": {"filled_shells": {"Rb 4p": {"electrons_per_atom": 6.0, "centre_eV": -9.66, "lower_mark_eV": -9.7, "upper_mark_eV": -9.6}, "Pb 6s": {"electrons_per_atom": 2.0, "centre_eV": -6.47, "lower_mark_eV": -8.0, "upper_mark_eV": -0.6}, "Pb 6p": {"electrons_per_atom": 1.4, "centre_eV": null, "lower_mark_eV": null, "upper_mark_eV": -1.7}, "Zn 3d": {"electrons_per_atom": 10.0, "centre_eV": -5.96, "lower_mark_eV": -6.1, "upper_mark_eV": -5.4}, "Br 4p": {"electrons_per_atom": 5.6, "centre_eV": -1.75, "lower_mark_eV": -3.6, "upper_mark_eV": -0.8}}, "shares_within_0.3_eV_of_the_valence_band_top_percent": {"Br 4p": 80, "Pb 6s": 17, "Pb 6p": 1, "the rest": 1}, "shares_within_0.3_eV_of_the_conduction_band_bottom_percent": {"Pb 6p": 54, "Br 4p": 14, "the rest": 32}, "shares_of_the_highest_filled_state_percent": {"Br 4p": 80, "Pb 6s": 19, "the rest": 1}, "shares_of_the_lowest_empty_state_percent": {"Pb 6p": 55, "Br 4p": 12, "the rest": 33}}, "ground_state": {"method": "r²SCAN+rVV10", "program": "our DFT code", "energy_above_hull_meV_per_atom": 48, "magnetic_order": "none"}, "notes_on_the_results": {"notes": ["Part of Pb 6p lies far down, among the s bands, which pull its lower mark down to −14.0 eV, and can pull its centre too, which comes out at −3.94 eV, so neither is given as a value.", "The highest energy at which Rb 4p holds most of the states is −9.63 eV, and the next band begins 2.10 eV above that."]}, "run_times": {"this_property": ["Our DFT code, r²SCAN+rVV10 single point with density of states (16 atoms, 48 k-points, 384-point k-mesh for the density of states): 59 s on 16 vCPUs (Intel Xeon)."]}}